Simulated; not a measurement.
{"formula": "Bi4Ir6O19", "space_group": "I23", "property": "band gap", "method": {"name": "HSE06, without phonons or spin–orbit coupling", "program": "dft", "known_error": "In our one test on a magnet of a 4d or 5d metal HSE06's gap was about 2 eV wider than the measured one, and in 44 magnetic insulators of 3d metals it missed by 0.7 eV on average."}, "notes": ["The least direct gap is taken within one spin.", "Spin–orbit coupling, which is left out, may narrow or close this gap.", "In our tests on 266 insulators with bismuth, it took 0.45 eV off the gap in the median, and up to 1.7.", "HSE06's band edges were sought on its k-mesh, at points where the ground state's bands lie at or near their edges, and where its own levels pointed to a narrower gap. So a place that symmetry doesn't fix is usually taken from those bands, and is only rough.", "HSE06 with spin–orbit coupling isn't set up here for magnets.", "An atomic sphere holds only a third to three quarters of a 4d or 5d ion's spin.", "Coordinates of k are in the reciprocal axes of the conventional cell.", "The remaining notes are on the crystal's structure and ground state.", "Without a U, r²SCAN can turn an insulating oxide or halide with moments into a metal.", "The magnetic orders were compared without spin–orbit coupling, which is strong on Ir, and can change which is lowest.", "r²SCAN can give a metal moments that are too large, or that the real one lacks, and can choose the wrong order."], "caution": "Some of these results are doubtful; see the notes after them.", "structure": {"cell": {"a": 8.994}, "sites": [["Bi", "8c", 0.1531, 0.1531, 0.1531], ["Ir", "12e", 0.1488, 0.5, 0], ["O", "2a", 0, 0, 0], ["O", "12d", 0.3256, 0, 0], ["O", "24f", 0.0116, 0.2834, 0.6662]], "relaxed_in": "r²SCAN", "starting_structure": "a calculated one from the Alexandria database"}, "values": {"band_gap_eV": 0.52, "gap_type": "between opposite spins", "valence_top_at": "near k = (0.24, 0.13, 0)", "conduction_bottom_at": "near k = (0.61, 0, 0.04)", "least_direct_gap_eV": 0.69, "least_direct_gap_at": "near k = (0.54, 0, 0.15)", "band_gap_with_spin_orbit_eV": null, "sizes_of_the_largest_moments_within_atomic_spheres_μB": {"Ir": 0.66, "O": 0.12}}, "ground_state": {"method": "r²SCAN", "program": "dft", "energy_above_hull_meV_per_atom": 99, "band_gap_eV": 0.0, "band_gap_with_spin_orbit_eV": 0.0, "magnetic_order": "ferrimagnetic"}, "notes_on_the_results": {"notes": ["The valence top is in the majority spin, and the conduction bottom in the other.", "HSE06's run for the gap ends with other moments than the ground state's: the net moment per formula unit goes from 1.67 to 2.00 μB.", "HSE06 can hold up moments and open a false gap in a compound of a 4d or 5d metal that is really a metal, as many ruthenates and molybdates are.", "The structure was relaxed as a metal's, since r²SCAN leaves it no gap.", "The remaining notes are on the crystal's structure and ground state.", "Spin–orbit coupling takes the ground state's density of states at the Fermi level from 0.21 to 0.29 per eV per atom."]}, "run_times": {"this_property": ["HSE06 single point with band energies, 3 runs (29 atoms, 45 k-points, spin-polarised): from 2.4 min (bands at 7 k-points) to 3.2 min (bands at 15 k-points) on 32 vCPUs (AMD EPYC), summing to 8.4 min.", "PBEsol+U single point, 6 runs (29 atoms, 2×2×2 k-mesh, spin-polarised): 11 to 63 s each on 4 vCPUs, summing to 3.0 min.", "PBEsol+U search for the lowest filling of the orbitals (29 atoms, 2×2×2 k-mesh, spin-polarised, light settings): 4.2 min on 4 vCPUs (AMD EPYC).", "HSE06 single point with band energies (29 atoms, 45 k-points, bands at 8 k-points, spin-polarised): 8.8 min on 32 vCPUs (AMD EPYC).", "Together these used 9.7 vCPU-hours."]}}